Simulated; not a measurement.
{"formula": "CeZn5", "space_group": "P6/mmm", "property": "electric field gradients and quadrupole couplings", "method": {"name": "r²SCAN", "program": "dft", "known_error": "In our tests on 74 crystals, none a known magnet or with a U, 83 quadrupole couplings lay typically 10% from the measured ones, but small ones can be far off, and in four salts with nearly degenerate d orbitals Fe's Mössbauer splittings were mostly 1.6 to 3 times too large."}, "notes": ["The gradients are for atoms at rest. Vzz is the tensor's principal value of largest size. A coupling is the size of eQVzz/h, for the isotope's tabulated quadrupole moment Q (Stone, IAEA, INDC(NDS)-0833, 2021). A site's number counts its element's sites in the structure's order.", "Spin–orbit coupling is left out, which can move the gradients at and beside Ce. In our tests it moved some heavy elements' by next to nothing, and Bi's in Bi₂Se₃ by over half.", "The remaining notes are on the crystal's structure and ground state.", "r²SCAN leaves the 4f electron of trivalent Ce at the Fermi level, which can make an insulator a metal. A partly filled 4f shell has several states in r²SCAN, and a calculation can end in one that is up to 0.1 eV per atom above the lowest.", "r²SCAN can give a metal moments that are too large, or that the real one lacks, and can choose the wrong order."], "caution": "Some of these results are doubtful; see the notes after them.", "values": {"sites": {"Ce": {"Vzz_1e21_V_per_m2": null}, "Zn1": {"Vzz_1e21_V_per_m2": -3.19, "asymmetry": 0.01, "Vzz_axis": "along c", "isotope": "67Zn", "quadrupole_coupling_size_MHz": 9.4, "highest_NQR_line_MHz": 2.82}, "Zn2": {"Vzz_1e21_V_per_m2": 1.61, "asymmetry": 0.44, "Vzz_axis": "at right angles to c", "isotope": "67Zn", "quadrupole_coupling_size_MHz": 4.75, "highest_NQR_line_MHz": 1.38}}}, "structure": {"cell": {"a": 5.363, "c": 4.201}, "sites": [["Ce", "1a", 0, 0, 0], ["Zn", "2c", "1/3", "2/3", 0], ["Zn", "3g", 0.5, 0, 0.5]], "relaxed_in": "r²SCAN", "starting_structure": "a measured one from the Crystallography Open Database"}, "ground_state": {"method": "r²SCAN", "program": "dft", "energy_above_hull_meV_per_atom": 0, "magnetic_order": "antiferromagnetic", "kind_of_order_is_decided_in_this_method": false}, "notes_on_the_results": {"notes": ["In 10²¹ V/m², Vzz comes out as −2.44 (asymmetry 0.45) at Ce. That isn't given as a value, since the f shell may be partly filled, and this calculation can't be relied on for which of its orbitals are filled.", "At Zn2, a coarser mesh of k-points changes the gradient by 19%.", "The gradients are those of the magnetic state, whose order, uneven filling of the orbitals or slight distortion can give a site a gradient or an asymmetry that the structure's symmetry forbids. Where it makes a site's atoms differ, the largest is given. Vzz runs from +1.49 to +1.61 at Zn2. An NQR line leaves out the hyperfine field of that order, which would split it.", "The remaining notes are on the crystal's structure and ground state.", "Learned potentials relaxed some other structures of this formula and put them higher, and DFT didn't calculate them, so one may still be lower.", "The magnetic order is undecided, since the states that were compared may fill their orbitals differently."]}, "run_times": {"this_property": ["r²SCAN single point with electric field gradients, 2 runs (12 atoms, spin-polarised): 55 s (432 k-points) and 2.2 min (880 k-points) on 16 vCPUs (AMD EPYC)."]}}